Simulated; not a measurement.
{"step": "H2O* → OH* + H*", "covered_by": "Cl*, 7 in the cell, or 7.0 a nm²", "face": "Rh(111)", "about": "Part of a network of reactions for the thermal atomic layer deposition of Rh on itself. The slab was cut from the crystal at rev-vdW-DF2's lattice (a = 3.811 Å), and is 6.6 Å thick, with its lowest 50% of atoms held. In rev-vdW-DF2's tests of this slab with Cl, CO and an adatom, a finer k-mesh than the energies' moved an energy of adsorption by up to 0.01 eV (0.6%), a wider cell (where the site was the same) by 0.04 eV (2.1%), and more held layers by 0.06 eV (3.0%), where the percentages are of those energies' mean size. The clean slab has no moment in rev-vdW-DF2, but r²SCAN+rVV10 has a magnetic state that is 3 meV an atom lower, which isn't used.", "method": "Plane-wave PAW DFT in our DFT code. rev-vdW-DF2 made the structures and vibrations, from starts that learned potentials proposed, and r²SCAN+rVV10, optB88-vdW and RPBE are single points on those structures. optB88-vdW is close kin to rev-vdW-DF2, so their agreement shows little. RPBE has no dispersion, so it binds large fragments too weakly, to the slab and to each other. A star marks what is adsorbed. Energies are electronic, with no zero-point energy unless they say so. PET-MAD ran with D3 dispersion. The slab is Rh64, with its lowest 32 atoms held, in a cell of 1.01 nm² by 22.5 Å, with a dipole correction. Its k-mesh is 2×2 shifted for structures and 3×3 shifted for energies, which are extrapolated from a Gaussian smearing of 0.2 eV. Each energy had a search for lower electronic states. rev-vdW-DF2's also tested for a magnet, and the other methods have spin only where it found one. In a bond or a structure the slab's atoms are marked (s) and the layer's (l), and z is from the slab's highest atom under the layer alone. Atoms count as bonded within 1.22 times the sum of their covalent radii plus 0.1 Å, and hollows of different stacking aren't told apart. Wavenumbers are with the slab held still, so by the reduced mass the stretch of a bond to one of its atoms is too low, by up to about half where that atom is much the lighter. The layer is held still too, so the stretch of a heavy atom's bond to one of its light atoms can be several times too low. The layer's copies are spectators, and whatever the equation names is added to them. Every structure has that same count, which stay whole on the slab but are arranged anew, and its energy is taken against the layer alone, as its own search arranged it, which needn't be the lowest way. What is added can squeeze the spectators into the rest of a small cell, which can cost more than on a wide face at this coverage. Only a metal atom that is added, bare or in a complex, may bond to spectators, and not if one of its ligands is their like. Any other bond to one counts as another species, and so as another step. Whether such a layer would form, or last at a process's temperature, isn't tested here. Each reactant and product is at its lowest found, in a cell of its own with the whole layer.", "the_layer_alone_in_rev-vdW-DF2": {"copies_by_their_bonds": {"Cl to 2 Rh": 5, "Cl to 3 Rh": 2}}, "search": "The learned potential PET-MAD began 18 scans and 40 guesses with the bonds half made, tried tops in 64 further arrangements of the spectators, and refined the lowest. DFT tried 3 of its lowest paths, and a lower one may exist. Moves between sites, of the spectators too, are taken to be faster than the step.", "known_errors": ["Against 15 barriers of small molecules on Ru, Rh, Ir and NiAl, derived from measurements (three are those of functionals that match molecular beams, one of them RPBE), the mean absolute error was 0.41 eV (46% of the mean size) in rev-vdW-DF2, 0.50 (55%) in r²SCAN+rVV10, 0.35 (39%) in optB88-vdW and 0.16 (18%) in RPBE. On average rev-vdW-DF2 put the 7 from the gas 0.56 eV (77%) too low, the 5 splittings on the surface 0.29 eV (31%) too low and the 3 recombinations 0.28 eV (22%) too high. In rev-vdW-DF2, 29 differences between them of over 0.2 eV (0.87 on average) were 58% off, and 86% had the right sign. So rev-vdW-DF2 missed our pass mark (0.2 eV and 25%, with differences under 50% off and 85% right in sign). RPBE met it. Trends between faces are barely tested. No measured case had a halogen, a precursor or a large ligand, or was on Mo or a silicide.", "That check is of clean faces. Among spectators only two values were checked, water's binding among O on Ru and CO's barrier to burning among O on Rh (with 0.44 of a layer, against the measured 0.5), and the mean absolute error was 0.18 eV (20% of the mean size) in rev-vdW-DF2, 0.33 (37%) in r²SCAN+rVV10, 0.18 (21%) in optB88-vdW and 0.27 (30%) in RPBE. These are too few for a pass.", "A lower arrangement may exist. A fragment that is no step's reactant has seldom had such a start.", "Of 161 random states and tops on covered faces, a search twice as long from another seed found one lower by over 0.1 eV for 29 (18%), by 1.12 eV at most, and only a higher one for 25. It found one for 1 of the 2 that had none.", "In 14 random cases with no spin in the narrower cells, VASP's r²SCAN+rVV10 gave the saddles' heights over their two ends within 0.008 eV of this program's on average (1.0% of their mean size), and 0.04 eV at worst."], "outcome": "The top is a saddle that was converged on DFT's forces, with a negative curvature along its mode. DFT relaxations from its two sides gave the structures before and after it. Those could stop at 0.05 eV/Å, so either may be a shelf and no true minimum.", "top_above_the_reactants_eV": {"covered": {"rev-vdW-DF2": 1.5, "r²SCAN+rVV10": 1.6, "optB88-vdW": 1.57, "RPBE": 1.63, "range": "0.13 eV, 8% of their mean size (0.10 eV without RPBE)"}, "clean": {"rev-vdW-DF2": 0.92, "r²SCAN+rVV10": 0.97, "optB88-vdW": 0.95, "RPBE": 1.01}}, "top_above_the_free_molecule_eV": {"covered": {"rev-vdW-DF2": 0.87, "r²SCAN+rVV10": 0.85, "optB88-vdW": 0.89, "RPBE": 1.55, "range": "0.70 eV, 67% of their mean size (0.04 eV without RPBE)", "signs": "agree"}, "clean": {"rev-vdW-DF2": 0.41, "r²SCAN+rVV10": 0.32, "optB88-vdW": 0.44, "RPBE": 0.93}}, "top_above_the_products_eV": {"covered": {"rev-vdW-DF2": 0.51, "r²SCAN+rVV10": 0.6, "optB88-vdW": 0.54, "RPBE": 0.49, "range": "0.11 eV, 21% of their mean size (0.09 eV without RPBE)"}, "clean": {"rev-vdW-DF2": 0.95, "r²SCAN+rVV10": 1.14, "optB88-vdW": 0.94, "RPBE": 0.77}}, "reaction_energy_eV": {"covered": {"rev-vdW-DF2": 0.99, "r²SCAN+rVV10": 1.01, "optB88-vdW": 1.03, "RPBE": 1.13, "range": "0.14 eV, 13% of their mean size (0.04 eV without RPBE)", "signs": "agree"}, "clean": {"rev-vdW-DF2": -0.03, "r²SCAN+rVV10": -0.17, "optB88-vdW": 0.01, "RPBE": 0.24}}, "rise_of_the_top_from_the_clean_face_eV": {"rev-vdW-DF2": 0.46, "r²SCAN+rVV10": 0.53, "optB88-vdW": 0.45, "RPBE": 0.62, "range": "0.17 eV, 33% of their mean size (0.08 eV without RPBE)", "signs": "agree"}, "rates": {"about": "By transition-state theory, at kT/h over the highest in free energy of the top and the two sides, with no tunnelling, diffusion or count of equivalent paths. Where two fragments meet, a constant is per site, and is to be multiplied by both coverages. The adsorbate's atoms vibrate harmonically on a rigid slab, with imaginary modes and those under 50 cm⁻¹ raised to that, which understates the entropy of what is loosely bound. They leave out the layer's own vibrations and the entropy of its arrangements.", "°C": [200, 300, 400], "forward": {"rev-vdW-DF2_zero_point_change_to_the_top_eV": -0.22, "rev-vdW-DF2_prefactor_over_the_top_at_300_°C_per_s": "1.2e+13", "log10_rate_constant_per_s": {"rev-vdW-DF2": [-0.7, 1.8, 3.5], "r²SCAN+rVV10": [-1.8, 0.9, 2.8], "optB88-vdW": [-1.4, 1.2, 3.0], "RPBE": [-2.1, 0.6, 2.6], "range": [1.4, 1.2, 0.9], "range_without_RPBE": [1.1, 0.9, 0.7]}}, "backward": {"rev-vdW-DF2_zero_point_change_to_the_top_eV": -0.09, "rev-vdW-DF2_prefactor_over_the_top_at_300_°C_per_s": "2.0e+13", "log10_rate_constant_per_s": {"rev-vdW-DF2": [8.8, 9.6, 10.3], "r²SCAN+rVV10": [7.8, 8.8, 9.6], "optB88-vdW": [8.4, 9.4, 10.0], "RPBE": [8.9, 9.7, 10.3], "range": [1.1, 0.9, 0.7], "range_without_RPBE": [1.0, 0.8, 0.7]}}, "from_the_gas": {"about": "Of an ideal gas that is trapped at every collision, and then either leaves or takes this step, on 15 sites a nm². It assumes a free way to where the path begins, which may be a ready hole in the layer, so the real chance may be orders of magnitude lower.", "collisions_per_site_and_s_at_10_Pa": [19000.0, 17000.0, 16000.0], "log10_chance_per_collision_if_the_way_in_is_free": {"rev-vdW-DF2": [-11.3, -9.9, -8.8], "r²SCAN+rVV10": [-11.1, -9.7, -8.6], "optB88-vdW": [-11.5, -10.0, -8.9], "RPBE": [-18.5, -15.8, -13.8], "range": [7.4, 6.1, 5.2], "range_without_RPBE": [0.4, 0.3, 0.3]}}}, "in_rev-vdW-DF2": {"apart": {"H2O*": "O to 1 Rh", "H*": "H to 3 Rh", "OH*": "O to 2 Rh"}, "along_the_path": {"before": {"eV_against_the_top_on_the_structures_mesh": -1.27, "parting_O1–H3_Å": 0.98, "bonded": "O to 1 Rh"}, "top": {"eV_against_the_top_on_the_structures_mesh": 0.0, "parting_O1–H3_Å": 1.61, "bonded": "O to 1 Rh; H to 2 Rh"}, "after": {"eV_against_the_top_on_the_structures_mesh": -0.12, "parting_O1–H3_Å": 2.23, "bonded": "O to 1 Rh; H to 2 Rh"}}, "at_the_top": {"bonds_to_the_slab_Å": {"O1–Rh(s)": [2.02], "H3–Rh(s)": [1.78, 1.96]}, "own_bonds_Å": {"O1–H2": 0.99}, "bader_charge_e": -0.27, "bader_charges_e": {"O1": -0.92, "H2": 0.56, "H3": 0.1}, "work_function_eV": {"the_layer_alone": 5.65, "with_it": 5.82}, "wavenumbers_cm-1": "700i 194 232 431 531 683 915 916 3340", "to_the_nearest_spectators_Å": ["H2–Cl(l) 2.13", "H3–Cl(l) 2.91", "H3–Cl(l) 2.97"], "structure_Å": "O1 0.00 0.00 1.99; H2 -0.90 -0.18 2.36; H3 -0.22 1.36 1.15; Rh(s) -0.13 -0.33 0.00; Rh(s) -1.48 2.01 0.07; Rh(s) 1.24 2.01 0.02; Cl(l) -2.96 -0.73 2.30; Cl(l) -2.36 3.16 2.00; Cl(l) 2.05 3.08 2.00"}}, "run_times": ["a search for a fragment's layers with the learned potential PET-MAD (80 atoms): 1,320 s on 16 vCPUs (AMD EPYC).", "anneals by molecular dynamics, and relaxations with a learned potential, and not DFT (71 atoms): 82 s on one shared H100.", "relaxations with a learned potential, and not DFT (71 atoms): 2 s on one shared H100.", "rev-vdW-DF2 relaxation of a slab in our DFT code, 4 runs (71 atoms): 32 to 49 s each on 16 vCPUs (AMD EPYC).", "rev-vdW-DF2 single point on a slab in our DFT code, with a search for lower electronic states, 3 runs (71 to 74 atoms): 17 to 310 s each on 16 vCPUs (AMD EPYC).", "a search for a fragment's poses with the learned potential PET-MAD (67 atoms): 63 s on 16 vCPUs (AMD EPYC).", "a search for a step's saddles with the learned potential PET-MAD, 2 runs (67 to 74 atoms): 324 to 1,872 s each on 16 vCPUs (AMD EPYC, Intel Xeon).", "a search for a fragment's poses among spectators with the learned potential PET-MAD (74 atoms): 252 s on 16 vCPUs (Intel Xeon).", "rev-vdW-DF2 search for a saddle and its ends in our DFT code, with the learned potential PET-MAD choosing the steps (74 atoms): 2,113 s on 16 vCPUs (Intel Xeon).", "r²SCAN+rVV10 single point on a slab in our DFT code, with a search for lower electronic states, 2 runs (71 to 74 atoms): 143 to 145 s each on 16 vCPUs (AMD EPYC).", "optB88-vdW single point on a slab in our DFT code, with a search for lower electronic states, 2 runs (71 to 74 atoms): 63 to 78 s each on 16 vCPUs (AMD EPYC, Intel Xeon).", "RPBE single point on a slab in our DFT code, with a search for lower electronic states, 2 runs (71 to 74 atoms): 42 to 81 s each on 16 vCPUs (AMD EPYC, Intel Xeon).", "rev-vdW-DF2 force constants of an adsorbate by finite differences in our DFT code (74 atoms): 263 s on 16 vCPUs (AMD EPYC)."]}